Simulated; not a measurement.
{"formula": "HgCdTe2", "space_group": "P-4m2", "property": "point defect", "of": {"defect": "In on Cd's site"}, "method": {"name": "HSE06 supercell at one k-point, with the atoms held where r²SCAN+rVV10 left them after a search in PBEsol, and corrected for its size", "program": "VASP 6.6.1, with our DFT code for the band gap and the permittivities, and pydefect 0.10.1 for the correction", "known_error": "Twenty donors' levels were 0.13 eV from measured ones on average, but the eight deeper than 0.1 eV were 0.3 off and the worst 1.2."}, "notes": ["A shallow level's depth isn't the hybrid's own, since the model takes its mass and permittivity from the study in r²SCAN.", "The remaining notes are on the crystal's structure and ground state.", "The ground state's two gaps alone don't show whether spin–orbit coupling has inverted the bands.", "With spin–orbit coupling a gap in r²SCAN+rVV10 is usually too narrow, unless the bands are inverted, so it needn't be nearer the real one than the gap without."], "caution": "Some of these results are doubtful; see the notes after them.", "values": {"host_band_gap_eV": 0.72, "stable_charges": [1, 0], "transition_levels": [{"charges": "+1/0", "above_valence_band_eV": 0.72, "below_conduction_band_eV": 0.0, "kind": "shallow donor"}]}, "structure": {"cell": {"a": 4.615, "c": 6.511}, "sites": [["Hg", "1a", 0, 0, 0], ["Cd", "1c", 0.5, 0.5, 0.5], ["Te", "2g", 0, 0.5, 0.2511]], "relaxed_in": "r²SCAN+rVV10", "starting_structure": "an ordered model of a disordered alloy, made by putting other elements into a structure from the Materials Project or the Crystallography Open Database and relaxing it with the learned potential PET-OMat"}, "ground_state": {"method": "r²SCAN+rVV10", "program": "our DFT code", "energy_above_hull_meV_per_atom": 5, "magnetic_order": "none"}, "notes_on_the_results": {"notes": ["Charges from +1 to −1 were calculated, in a supercell of 48 atoms whose images lie 12.2 Å apart. There, at one mean-value k-point, away from Γ, VASP relaxed eight defect structures with PBEsol, and then, with r²SCAN+rVV10, the best at each charge that the defect held. A relaxation stops, often at its first step in the second functional, once it is predicted to gain under 4 meV more in the first or 8 meV in the second, and that gain is counted. One that runs out of steps may have up to 50 meV left. The size correction (after Kumagai and Oba) uses a static permittivity of 15.3 to 17.5 by axis. Across a direct gap of only 0.34 eV that permittivity may be too large, and so the correction too small.", "VASP then ran HSE06 on two of the defect's structures and on the perfect cell, with the atoms held. Those are the states that were stable in r²SCAN or might become so, and the hybrid hasn't tested any other charge. The valence-band top is the perfect cell's highest level, moved by r²SCAN's step from its k-point to the true top, and the gap of 0.7 eV is HSE06's by our DFT code. These values leave out spin–orbit coupling, which narrows the ground state's gap by 0.24 eV.", "As the Fermi level rises through the gap, the defect's charge goes from +1 to 0. (+1/0) is shallow: no deeper state of its electron was found, and a hydrogen-like model with a calculated band mass of 0.063 free-electron masses binds it by under 0.01 eV. No negative state was found to be stable in the gap.", "Counting from the valence-band top, the study from r²SCAN+rVV10's energies, in the same gap, has (+1/0) shallow, under 0.01 eV from the conduction-band bottom by a hydrogen-like model.", "At a charge of +1, it has 4 Te at 2.83 Å, where Cd had 4 Te at 2.82 Å.", "A DX centre isn't ruled out, since the search has missed that deep state of charge −1 in other such donors. With so narrow a gap in r²SCAN the bands are far from parabolic, so the band mass is rough, and so is a shallow level's depth. Only the nearest neighbours are listed, so longer bonds may be left out.", "Another form of this crystal is 1 meV per atom lower, so this one may be unstable to a distortion that this supercell can't hold.", "The remaining notes are on the crystal's structure and ground state.", "In r²SCAN+rVV10, a gap as narrow as this crystal's is often half the real one, or less."]}, "run_times": {"this_property": ["Our DFT code, r²SCAN single point, 2 runs (4 atoms): 6 s (64 k-points) and 9 s (256 k-points) on 4 vCPUs (AMD EPYC).", "Our DFT code, r²SCAN single point with band energies, 4 runs (4 atoms): from 7 s (150 k-points, bands at 3 k-points) to 12 s (150 k-points, bands at 90 k-points) on 4 vCPUs (AMD EPYC), summing to 34 s.", "Our DFT code, HSE06 single point (4 atoms, 108 k-points): 16 s on 16 vCPUs (AMD EPYC).", "Our DFT code, r²SCAN DFPT Γ-point phonons, permittivity and Born charges with their ground state (4 atoms, 256 k-points, 1,372-point k-mesh for the density and further k-points of its own for the field's response): 25 s on 16 vCPUs (AMD EPYC).", "pydefect, finite-size charge corrections, 9 runs: 2 to 3 s each on 4 vCPUs (AMD EPYC), summing to 20 s.", "Its runs, timed or not, include those on the perfect crystal, and the semilocal search for the defect's structures."]}}